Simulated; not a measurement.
{"series": "Ions by the loss of X from Ga(OH)2X, in the gas", "what_changes": "the ligand X", "about": "These values are gathered from the members' own records, and the series may have further members that aren't given here. A pair of members is compared in the methods that have both. The methods disagree on it if two put it in opposite orders, each by more than any stated margin, and it's otherwise too close to tell if one is within that margin. Signs are counted likewise. A percentage is null where the mean size is within the margin. Agreement between methods doesn't show that they're right.", "quantities": [{"quantity": "the threshold at 0 K of dissociative attachment, with the electron on what is lost, in eV", "methods_and_checks": ["A threshold is the least energy that an electron has to bring for the parts at rest, with no barrier or resonance calculated, and a negative one means that the step gives out energy. Single points in PySCF, in a triple-zeta basis with diffuse functions (quadruple zeta for CCSD(T)), on ωB97X-D3(BJ) structures, with a shared spin–orbit shift and, unless the value is vertical, zero-point energy. A member may never have been made. Each ion has the lowest form that any start reached. Other isomers weren't searched for, and may lie lower. Thresholds of attachment aren't checked against measurements."], "members": [{"member": "e⁻ + GaH(OH)2 → Ga(OH)2 + H⁻ (X = H)", "ωB97M-V": 2.61, "PBE0-D3(BJ)": 2.64, "r²SCAN-D4": 2.56, "B2GP-PLYP-D3(BJ)": 2.81, "CCSD(T)": 2.71}, {"member": "e⁻ + GaMe(OH)2 → Ga(OH)2 + CH3⁻ (X = Me)", "ωB97M-V": 3.19, "PBE0-D3(BJ)": 3.21, "r²SCAN-D4": 3.09, "B2GP-PLYP-D3(BJ)": 3.25, "CCSD(T)": 3.24}, {"member": "e⁻ + GaF(OH)2 → Ga(OH)2 + F⁻ (X = F)", "ωB97M-V": 1.97, "PBE0-D3(BJ)": 1.95, "r²SCAN-D4": 1.94, "B2GP-PLYP-D3(BJ)": 2.0, "CCSD(T)": 2.11}, {"member": "e⁻ + GaCl(OH)2 → Ga(OH)2 + Cl⁻ (X = Cl)", "ωB97M-V": 0.68, "PBE0-D3(BJ)": 0.69, "r²SCAN-D4": 0.63, "B2GP-PLYP-D3(BJ)": 0.74, "CCSD(T)": 0.8}, {"member": "e⁻ + Ga(OH)3 → Ga(OH)2 + OH⁻ (X = OH, hydroxo)", "ωB97M-V": 2.59, "PBE0-D3(BJ)": 2.59, "r²SCAN-D4": 2.52, "B2GP-PLYP-D3(BJ)": 2.61, "CCSD(T)": 2.68}], "agreement": {"margin": 0.05, "all methods": {"on_each_member's_sign": {"agree": 5, "disagree": 0}, "on_each_pair's_order": {"agree": 9, "disagree": 0, "too_close_to_tell": 1}}, "PBE0-D3(BJ) against ωB97M-V": {"on_each_member's_sign": {"agree": 5, "disagree": 0}, "on_each_pair's_order": {"agree": 9, "disagree": 0, "too_close_to_tell": 1}, "mean_difference": 0.008, "mean_absolute_difference_as_percent_of_the_mean_size": 0.7, "mean_absolute_difference_in_changes_between_members_as_percent_of_their_mean_size": 2.1}, "r²SCAN-D4 against ωB97M-V": {"on_each_member's_sign": {"agree": 5, "disagree": 0}, "on_each_pair's_order": {"agree": 9, "disagree": 0, "too_close_to_tell": 1}, "mean_difference": -0.06, "mean_absolute_difference_as_percent_of_the_mean_size": 2.7, "mean_absolute_difference_in_changes_between_members_as_percent_of_their_mean_size": 2.8}, "B2GP-PLYP-D3(BJ) against ωB97M-V": {"on_each_member's_sign": {"agree": 5, "disagree": 0}, "on_each_pair's_order": {"agree": 9, "disagree": 0, "too_close_to_tell": 1}, "mean_difference": 0.074, "mean_absolute_difference_as_percent_of_the_mean_size": 3.4, "mean_absolute_difference_in_changes_between_members_as_percent_of_their_mean_size": 6.9}, "CCSD(T) against ωB97M-V": {"on_each_member's_sign": {"agree": 5, "disagree": 0}, "on_each_pair's_order": {"agree": 9, "disagree": 0, "too_close_to_tell": 1}, "mean_difference": 0.1, "mean_absolute_difference_as_percent_of_the_mean_size": 4.5, "mean_absolute_difference_in_changes_between_members_as_percent_of_their_mean_size": 3.7}}}, {"quantity": "the threshold at 0 K of dissociative ionisation, in eV", "methods_and_checks": ["A threshold is the least energy that an electron has to bring for the parts at rest, with no barrier or resonance calculated, and a negative one means that the step gives out energy. Single points in PySCF, in a triple-zeta basis with diffuse functions (quadruple zeta for CCSD(T)), on ωB97X-D3(BJ) structures, with a shared spin–orbit shift and, unless the value is vertical, zero-point energy. A member may never have been made. Each ion has the lowest form that any start reached. Other isomers weren't searched for, and may lie lower. The check that follows covers only the members that are marked as within it. On 16 measured thresholds of dissociative ionisation (of halomethanes, three hydrides and three carbonyls), ωB97M-V is off by a mean of 0.25 eV (2.1%), which passes the limit of 3% that was set beforehand, as do its trends."], "members": [{"member": "e⁻ + GaH(OH)2 → Ga(OH)2⁺ + H + 2 e⁻ (X = H)", "ωB97M-V": 11.14, "PBE0-D3(BJ)": 11.03, "r²SCAN-D4": 11.15, "B2GP-PLYP-D3(BJ)": 11.06, "CCSD(T)": 11.2}, {"member": "e⁻ + GaMe(OH)2 → Ga(OH)2⁺ + CH3 + 2 e⁻ (X = Me)", "ωB97M-V": 11.02, "PBE0-D3(BJ)": 10.94, "r²SCAN-D4": 10.87, "B2GP-PLYP-D3(BJ)": 10.94, "CCSD(T)": 11.06}, {"member": "e⁻ + GaF(OH)2 → Ga(OH)2⁺ + F + 2 e⁻ (X = F)", "ωB97M-V": 13.07, "PBE0-D3(BJ)": 12.97, "r²SCAN-D4": 13.14, "B2GP-PLYP-D3(BJ)": 13.09, "CCSD(T)": 13.22}, {"member": "e⁻ + GaCl(OH)2 → Ga(OH)2⁺ + Cl + 2 e⁻ (X = Cl)", "ωB97M-V": 12.03, "PBE0-D3(BJ)": 12.02, "r²SCAN-D4": 12.12, "B2GP-PLYP-D3(BJ)": 11.99, "CCSD(T)": 12.09}, {"member": "e⁻ + Ga(OH)3 → Ga(OH)2⁺ + OH + 2 e⁻ (X = OH, hydroxo)", "ωB97M-V": 12.06, "PBE0-D3(BJ)": 11.97, "r²SCAN-D4": 12.05, "B2GP-PLYP-D3(BJ)": 12.09, "CCSD(T)": 12.22}], "agreement": {"margin": 0.05, "all methods": {"on_each_member's_sign": {"agree": 5, "disagree": 0}, "on_each_pair's_order": {"agree": 9, "disagree": 1}}, "PBE0-D3(BJ) against ωB97M-V": {"on_each_member's_sign": {"agree": 5, "disagree": 0}, "on_each_pair's_order": {"agree": 9, "disagree": 0, "too_close_to_tell": 1}, "mean_difference": -0.078, "mean_absolute_difference_as_percent_of_the_mean_size": 0.7, "mean_absolute_difference_in_changes_between_members_as_percent_of_their_mean_size": 4.4}, "r²SCAN-D4 against ωB97M-V": {"on_each_member's_sign": {"agree": 5, "disagree": 0}, "on_each_pair's_order": {"agree": 9, "disagree": 0, "too_close_to_tell": 1}, "mean_difference": 0.002, "mean_absolute_difference_as_percent_of_the_mean_size": 0.6, "mean_absolute_difference_in_changes_between_members_as_percent_of_their_mean_size": 11.2}, "B2GP-PLYP-D3(BJ) against ωB97M-V": {"on_each_member's_sign": {"agree": 5, "disagree": 0}, "on_each_pair's_order": {"agree": 9, "disagree": 0, "too_close_to_tell": 1}, "mean_difference": -0.03, "mean_absolute_difference_as_percent_of_the_mean_size": 0.4, "mean_absolute_difference_in_changes_between_members_as_percent_of_their_mean_size": 6.4}, "CCSD(T) against ωB97M-V": {"on_each_member's_sign": {"agree": 5, "disagree": 0}, "on_each_pair's_order": {"agree": 9, "disagree": 0, "too_close_to_tell": 1}, "mean_difference": 0.094, "mean_absolute_difference_as_percent_of_the_mean_size": 0.8, "mean_absolute_difference_in_changes_between_members_as_percent_of_their_mean_size": 6.6}}}, {"quantity": "the threshold at 0 K of dissociative attachment, with the electron on what remains, in eV", "methods_and_checks": ["A threshold is the least energy that an electron has to bring for the parts at rest, with no barrier or resonance calculated, and a negative one means that the step gives out energy. Single points in PySCF, in a triple-zeta basis with diffuse functions (quadruple zeta for CCSD(T)), on ωB97X-D3(BJ) structures, with a shared spin–orbit shift and, unless the value is vertical, zero-point energy. A member may never have been made. Each ion has the lowest form that any start reached. Other isomers weren't searched for, and may lie lower. Thresholds of attachment aren't checked against measurements."], "members": [{"member": "e⁻ + GaH(OH)2 → Ga(OH)2⁻ + H (X = H)", "ωB97M-V": 1.28, "PBE0-D3(BJ)": 1.28, "r²SCAN-D4": 1.3, "B2GP-PLYP-D3(BJ)": 1.3, "CCSD(T)": 1.34}, {"member": "e⁻ + GaMe(OH)2 → Ga(OH)2⁻ + CH3 (X = Me)", "ωB97M-V": 1.15, "PBE0-D3(BJ)": 1.19, "r²SCAN-D4": 1.03, "B2GP-PLYP-D3(BJ)": 1.18, "CCSD(T)": 1.19}, {"member": "e⁻ + GaF(OH)2 → Ga(OH)2⁻ + F (X = F)", "ωB97M-V": 3.21, "PBE0-D3(BJ)": 3.22, "r²SCAN-D4": 3.3, "B2GP-PLYP-D3(BJ)": 3.33, "CCSD(T)": 3.35}, {"member": "e⁻ + GaCl(OH)2 → Ga(OH)2⁻ + Cl (X = Cl)", "ωB97M-V": 2.17, "PBE0-D3(BJ)": 2.27, "r²SCAN-D4": 2.27, "B2GP-PLYP-D3(BJ)": 2.24, "CCSD(T)": 2.22}, {"member": "e⁻ + Ga(OH)3 → Ga(OH)2⁻ + OH (X = OH, hydroxo)", "ωB97M-V": 2.2, "PBE0-D3(BJ)": 2.22, "r²SCAN-D4": 2.2, "B2GP-PLYP-D3(BJ)": 2.33, "CCSD(T)": 2.35}], "agreement": {"margin": 0.05, "all methods": {"on_each_member's_sign": {"agree": 5, "disagree": 0}, "on_each_pair's_order": {"agree": 9, "disagree": 1}}, "PBE0-D3(BJ) against ωB97M-V": {"on_each_member's_sign": {"agree": 5, "disagree": 0}, "on_each_pair's_order": {"agree": 9, "disagree": 0, "too_close_to_tell": 1}, "mean_difference": 0.034, "mean_absolute_difference_as_percent_of_the_mean_size": 1.7, "mean_absolute_difference_in_changes_between_members_as_percent_of_their_mean_size": 4.6}, "r²SCAN-D4 against ωB97M-V": {"on_each_member's_sign": {"agree": 5, "disagree": 0}, "on_each_pair's_order": {"agree": 9, "disagree": 0, "too_close_to_tell": 1}, "mean_difference": 0.018, "mean_absolute_difference_as_percent_of_the_mean_size": 3.3, "mean_absolute_difference_in_changes_between_members_as_percent_of_their_mean_size": 10.5}, "B2GP-PLYP-D3(BJ) against ωB97M-V": {"on_each_member's_sign": {"agree": 5, "disagree": 0}, "on_each_pair's_order": {"agree": 9, "disagree": 0, "too_close_to_tell": 1}, "mean_difference": 0.074, "mean_absolute_difference_as_percent_of_the_mean_size": 3.7, "mean_absolute_difference_in_changes_between_members_as_percent_of_their_mean_size": 6.2}, "CCSD(T) against ωB97M-V": {"on_each_member's_sign": {"agree": 5, "disagree": 0}, "on_each_pair's_order": {"agree": 9, "disagree": 0, "too_close_to_tell": 1}, "mean_difference": 0.088, "mean_absolute_difference_as_percent_of_the_mean_size": 4.4, "mean_absolute_difference_in_changes_between_members_as_percent_of_their_mean_size": 6.2}}}]}